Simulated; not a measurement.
{"formula": "K2NpI6", "space_group": "R-3", "property": "electric field gradients and quadrupole couplings", "method": {"name": "r²SCAN+rVV10", "program": "dft", "known_error": "In our tests on 74 crystals, none a known magnet or with a U, 83 quadrupole couplings lay typically 10% from the measured ones, but small ones can be far off, and in four salts with nearly degenerate d orbitals Fe's Mössbauer splittings were mostly 1.6 to 3 times too large."}, "notes": ["The gradients are for atoms at rest. Vzz is the tensor's principal value of largest size. A coupling is the size of eQVzz/h, for the isotope's tabulated quadrupole moment Q (Stone, IAEA, INDC(NDS)-0833, 2021).", "Spin–orbit coupling is left out, which can move the gradients at and beside Np and I. In our tests it moved some heavy elements' by next to nothing, and Bi's in Bi₂Se₃ by over half.", "The gradients are those of the magnetic state, whose order, uneven filling of the orbitals or slight distortion can give a site a gradient or an asymmetry that the structure's symmetry forbids. Where it makes a site's atoms differ, the largest is given. An NQR line leaves out the hyperfine field of that order, which would split it.", "The remaining notes are on the crystal's structure and ground state.", "A partly filled 5f shell has several states in r²SCAN, and a calculation can end in one that is up to 0.1 eV per atom above the lowest, with another gap and another ranking of the magnetic orders.", "The ground state's moments on neptunium are the spins alone, without the orbital moments that spin–orbit coupling brings. The real moments on neptunium, and their order, may be quite different, or they may vanish.", "r²SCAN puts the filled 5f levels of neptunium too high and the empty ones too low, so the real gap may be much wider than r²SCAN's, as it was by 1.5 to 2 eV in our tests of three dioxides.", "With spin–orbit coupling a gap in r²SCAN+rVV10 is usually too narrow, so it needn't be nearer the real one than the gap without.", "r²SCAN+rVV10 can choose the wrong magnetic order, or give one to a crystal that really has none."], "caution": "The crystal's structure or ground state is in some doubt; see the notes after the results.", "values": {"sites": {"K": {"Vzz_1e21_V_per_m2": 0.69, "asymmetry": 0.0, "isotope": "39K", "quadrupole_coupling_size_MHz": 1.01, "highest_NQR_line_MHz": 0.505}, "Np": {"Vzz_1e21_V_per_m2": null}, "I": {"Vzz_1e21_V_per_m2": 13.1, "asymmetry": 0.12, "Vzz_axis": "towards a neighbouring Np", "isotope": "127I", "quadrupole_coupling_size_MHz": 218, "highest_NQR_line_MHz": 65.1}}}, "structure": {"cell": {"a": 8.281, "c": 19.811}, "sites": [["K", "6c", 0, 0, 0.2842], ["Np", "3a", 0, 0, 0], ["I", "18f", 0.0774, 0.3285, 0.0862]], "relaxed_in": "r²SCAN+rVV10", "starting_structure": "a calculated one, made by putting other elements into a structure from the Materials Project or the Crystallography Open Database and relaxing it with the learned potential PET-OMat"}, "ground_state": {"method": "r²SCAN+rVV10", "program": "dft", "energy_above_hull_meV_per_atom": 22, "magnetic_order": "antiferromagnetic"}, "notes_on_the_results": {"notes": ["In 10²¹ V/m², Vzz comes out as +3.45 (asymmetry 0.00) at Np. That isn't given as a value, since the f shell may be partly filled, and this calculation can't be relied on for which of its orbitals are filled.", "Among the atoms of I, Vzz lies along 3 different directions.", "By Löwdin's projections, I's p orbital along the axis of Vzz holds 1.67 electrons, and the two across it 1.84 each on average. These counts move charge from anions to cations, so they compare only between sites with like neighbours, and to about 0.03 electron. In our tests an imbalance of under 0.2 electron followed the gradient poorly.", "The remaining notes are on the crystal's structure and ground state.", "The crystal's relaxation moved far from the starting structure.", "The crystal lies 22 meV per atom above another structure of this formula, one from Alexandria in space group P2_1/c.", "The spins lie 8.2 Å or more apart and hardly couple, so they would be paramagnetic at all but the lowest temperatures.", "The ground state's band edges weren't searched for again with spin–orbit coupling, so its gap with that may be too wide."]}, "run_times": {"this_property": ["r²SCAN+rVV10 single point with electric field gradients (18 atoms, 64 k-points, spin-polarised): 85 s on 16 vCPUs (Intel Xeon).", "r²SCAN+rVV10 single point (18 atoms, 64 k-points, spin-polarised): 81 s on 16 vCPUs (AMD EPYC).", "Together these used 44 vCPU-minutes."]}}